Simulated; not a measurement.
{"formula": "CdS", "space_group": "P6_3mc", "property": "Seebeck coefficient against doping and temperature", "of": {"carriers": "holes"}, "method": {"name": "Boltzmann equation at a constant relaxation time, on HSE06's bands with spin–orbit coupling, as our own script fitted them to its levels and r²SCAN's", "program": "The DFT code and BoltzTraP2 26.3.1", "known_error": "In our only tests with gaps over 1 eV in r²SCAN, on three oxides and TiCoSb, whose gaps reach 2.2 eV, it fell short of all 14 measured coefficients, typically by a third. Our checks add no k-points between the lines that a note describes, so a value can occasionally be off by several times what they show, above all where many bands cross near an edge, as in a supercell."}, "notes": ["Each mass is that of one parabolic band with as many holes and the same conductivity or Seebeck coefficient.", "The values without an axis are for grains of all orientations side by side.", "While one sign of carrier conducts, the coefficient depends on how the relaxation time changes with energy, and not on its length. The second set of values has scattering in proportion to the density of states, which in doped crystals missed measurements by more, nearly always falling short, and sometimes had the wrong sign.", "Doping only moves the Fermi level in the static crystal's bands, which is crude at 10²¹ per cm³. Phonon drag and polarons are left out, and whether the crystal can be so doped or so heated isn't calculated.", "The remaining notes are on the crystal's structure and ground state.", "A crystal with this formula and space group has been made, but this one began from another, predicted structure, and needn't have the same arrangement of atoms.", "The gap in r²SCAN+rVV10 is typically 20 to 30% too narrow, by our tests."], "caution": "Some of these results are doubtful; see the notes after them.", "structure": {"cell": {"a": 4.139, "c": 20.245}, "sites": [["Cd", "2a", 0, 0, 0], ["Cd", "2b", "1/3", "2/3", 0.1665], ["Cd", "2b", "1/3", "2/3", 0.8332], ["S", "2a", 0, 0, 0.1252], ["S", "2b", "1/3", "2/3", 0.2917], ["S", "2b", "1/3", "2/3", 0.9584]], "relaxed_in": "r²SCAN+rVV10", "starting_structure": "a calculated one from the Alexandria database"}, "values": {"net_doping_per_cm3": [1e+18, 1e+19, 1e+20, 1e+21], "seebeck_coefficient_microvolt_per_K": {"300 K": [558, 362, 182, 63], "600 K": [666, 469, 276, 117], "900 K": [729, 531, 335, 159]}, "seebeck_coefficient_with_scattering_by_density_of_states_microvolt_per_K": {"300 K": [488, 292, 119, 38], "600 K": [596, 398, 210, 76], "900 K": [661, 463, 270, 110]}, "seebeck_coefficient_by_axis_microvolt_per_K": {"a": {"300 K": [562, 366, 188, 65], "600 K": [674, 476, 284, 121], "900 K": [735, 537, 341, 163]}, "c": {"300 K": [549, 353, null, null], "600 K": [null, null, null, null], "900 K": [null, null, null, null]}}, "conductivity_over_relaxation_time_1e18_per_ohm_m_s": {"300 K": [0.024, 0.23, 2.3, 19], "600 K": [0.021, 0.21, 2.1, 19], "900 K": [0.02, 0.2, 2.0, 19]}, "conductivity_over_relaxation_time_by_axis_1e18_per_ohm_m_s": {"a": {"300 K": [0.024, 0.24, 2.3, 21], "600 K": [0.022, 0.22, 2.2, 21], "900 K": [0.022, 0.22, 2.2, 21]}, "c": {"300 K": [0.023, 0.23, null, null], "600 K": [null, null, null, null], "900 K": [null, null, null, null]}}, "fermi_level_below_the_valence_band_top_eV": {"300 K": [-0.1, -0.04, 0.04, 0.18], "600 K": [-0.26, -0.14, -0.02, 0.17], "900 K": [-0.45, -0.27, -0.09, 0.15]}, "conductivity_mass_in_electron_masses": {"300 K": [1.2, 1.2, 1.2, 1.5], "600 K": [1.3, 1.3, 1.4, 1.5], "900 K": [1.4, 1.4, 1.4, 1.5]}, "seebeck_mass_in_electron_masses": {"300 K": [1.7, 1.7, 1.8, 2.1], "600 K": [1.9, 1.9, 2.0, 2.2], "900 K": [2.1, 2.1, 2.1, 2.2]}, "highest_power_factor_over_relaxation_time_1e10_W_per_m_K2_s": {"300 K": 8.4, "600 K": 26, "900 K": 47}, "doping_at_that_power_factor_per_cm3": {"300 K": 3e+20, "600 K": 1e+21, "900 K": 1e+21}, "seebeck_coefficient_at_that_power_factor_microvolt_per_K": {"300 K": 118, "600 K": 117, "900 K": 159}, "gap_of_these_bands_eV": 2.15}, "ground_state": {"method": "r²SCAN+rVV10", "program": "dft", "energy_above_hull_meV_per_atom": 0, "magnetic_order": "none"}, "notes_on_the_results": {"notes": ["The bands are r²SCAN's, corrected by a fit to HSE06's own levels at 34 k-points. Near the edges the fit misses a point that is left out of it by about 4 meV, on average.", "The bands have a gap of 2.15 eV, against a gap of 1.59 eV in r²SCAN with spin–orbit coupling.", "The sums count the calculated bands' states within 1.2 eV of the band edges, with BoltzTraP2's limit on the Fermi function's argument (fd._FD_XMAX) set to 60. For the second set, our script finds the mean squared velocity at each energy in bins of 0.005 meV, on up to eight randomly shifted k-meshes.", "BoltzTraP2 interpolated the bands from 152 k-points that symmetry leaves distinct, and misses further points near the edges by about 2 meV. The crystal's lattice planes lie up to 20.2 Å apart, so each k-point near a band edge was put on a line of 16 across the zone, at right angles to those planes. As a check, the sums were repeated with lines of half as many, and with a Fourier series that is smoother from one line to the next, each time with other random shifts. That changes the given tables of Seebeck coefficients and conductivities by 5% or less, with a coefficient's size taken as at least 86 μV/K and at most 500. Any that it changes by over 5%, or doesn't give, is null, as is an axis's coefficient wherever its conductivity is. So is any mass or power factor that rests on one, or itself changes by over 10%, or whose best doping isn't settled.", "The highest power factor is sought among the dopings of 10¹⁷ to 10²¹ per cm³ that give the coefficient the carriers' own sign, and leave the Fermi level within 0.5 eV of the gap. At 600 and 900 K it is still rising at one of those limits."]}, "run_times": {"this_property": ["r²SCAN single point, 2 runs (12 atoms): 14 s (72 k-points) and 17 s (162 k-points) on 4 vCPUs (Intel Xeon).", "r²SCAN single point with band energies, 2 runs (12 atoms, 72 k-points): 14 s (bands at 3 k-points) and 25 s (bands at 32 k-points) on 4 vCPUs (Intel Xeon).", "r²SCAN+SOC single point with band energies, 4 runs (12 atoms, 72 k-points): from 15 s (bands at 4 k-points) to 27 s (bands at 31 k-points) on 16 vCPUs (AMD EPYC), summing to 84 s.", "Gaussian-process model of a hybrid's correction to the bands, 3 runs: 1 to 2 s each on 4 vCPUs (AMD EPYC), summing to 5 s.", "HSE06+SOC single point with band energies, 3 runs (12 atoms, 16 k-points, light settings): from 2.4 min (bands at 9 k-points) to 2.5 min (bands at 12 k-points) on 32 vCPUs (AMD EPYC), summing to 7.4 min.", "r²SCAN+SOC single point with band energies, 2 runs (12 atoms, 72 k-points): 1.8 min (bands at 54 k-points) and 1.8 min (bands at 55 k-points) on 16 vCPUs (Intel Xeon).", "BoltzTraP2, band interpolation and Boltzmann transport, 3 runs (12 atoms, 32 bands): from 29 s (88 irreducible k-points) to 64 s (152 irreducible k-points) on 4 vCPUs (Intel Xeon), summing to 2.6 min.", "Together these used 5.5 vCPU-hours."]}}